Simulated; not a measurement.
{"formula": "Lu2Ni3B6", "space_group": "Cmmm", "property": "electron–phonon coupling and superconductivity", "method": {"name": "An attempt at harmonic phonons and their coupling to the electrons by linear response in r²SCAN, without spin–orbit coupling, and then at the isotropic Eliashberg equations, with an assumed μ* of 0.13, the conventional value (arXiv:cond-mat/9604124), which we take at the phonons' root mean square energy", "program": "dft", "known_error": "In our tests on 39 superconductors it gave 0.3 to 5.5 times the measured transition temperature, and typically 1.3 times, on 20 its λ was typically 1.5 times the value inferred from experiment, and a few metals that hardly superconduct, or don't, got transitions of up to 12 K."}, "notes": ["The DFT code relaxed the crystal again in r²SCAN, where its volume is the same. Linear response gave its harmonic phonons and their coupling to the electrons, on a mesh that stands for a supercell 11 Å wide. The electrons' smearing of 0.4 eV, with which the phonons were calculated, can hide a weak charge-density wave. For the sums over the Fermi surface, the phonons and their coupling were interpolated onto a much denser mesh.", "In our test, V and two compounds of Ni got three to five times their measured transitions, and other crystals that are rich in V, Cr or Ni may too."], "caution": "Some of these results are doubtful; see the notes after them.", "values": {"electron_phonon_coupling_lambda": null, "superconducting_temperature_K": null}, "structure": {"cell": {"a": 7.598, "b": 8.557, "c": 3.401}, "sites": [["Lu", "4i", 0, 0.2239, 0], ["Ni", "2c", 0.5, 0, 0.5], ["Ni", "4g", 0.2737, 0, 0], ["B", "4h", 0.1125, 0, 0.5], ["B", "8q", 0.2331, 0.3497, 0.5]], "relaxed_in": "r²SCAN", "starting_structure": "a measured one from the Crystallography Open Database"}, "ground_state": {"method": "r²SCAN", "program": "dft", "energy_above_hull_meV_per_atom": 0, "magnetic_order": "ferromagnetic", "kind_of_order_is_decided_in_this_method": false}, "notes_on_the_results": {"notes": ["No value is given. The ground state has moments, which a run in PBEsol didn't keep, and this calculation is of the crystal without them.", "The run's numbers follow all the same. They may be far off.", "Coupling: λ = 0.34, with 0.42 states per eV per atom at r²SCAN's Fermi level. The density of states is averaged over much less than 0.1 eV, and a mean over that range differs from it. The phonons that couple have a logarithmic mean of 36.9 meV and a root mean square of 50.4 meV, so λ⟨ω²⟩ = 867 meV². That product goes inversely as the mass of the atoms that move, so it weighs light atoms most, and compares the strength of scattering only between crystals of like masses. The highest phonon is 122.1 meV.", "Phonons under 38.1 meV give half of λ. By wavevector, the 42% of the zone that couples most strongly gives half. The three lowest of the 33 branches give 7%. By the atoms that move, Lu gives 0.05, Ni gives 0.12 and B gives 0.17.", "Transition: the isotropic Eliashberg equations give 0.15 K with an assumed repulsion of μ* = 0.13 at the phonons' root mean square energy, 0.52 K with 0.10 and none down to 0.1 K with 0.16. McMillan's formula gives 0.18 K, and Allen and Dynes's 0.18 K.", "The anisotropic equations, which let the gap vary over the Fermi surface as it can in a clean crystal, and follow the density of states away from the Fermi level, give 0.37 K. At a quarter of that temperature, the middle 90% of the states at the Fermi level have gaps of 0.028 to 0.080 meV, a spread of 111% of their mean. With a transition under 1 K, that spread is unsure, and isn't among the values.", "The coupling makes the electrons 1 + λ = 1.34 times as heavy, and with that their heat capacity over the temperature is γ = 14.71 mJ/(mol K²) per formula unit. The bands alone give a plasma energy of E = 3.6 eV and a Fermi speed of v = 0.34 × 10⁶ m/s, in the mean over directions. Without defects, the London penetration depth is then ħc√(1 + λ)/E = 64 nm. Mitrović's fit gives a superconducting gap of Δ = 0.0224 meV for the isotropic transition, and so a coherence length of ħv/(πΔ(1 + λ)) = 2360 nm.", "With an eighth of the points on the mesh for the Fermi surface, λ comes out within 1%, and the transition within 0.1 K. The full mesh's density of states is within 3% of the converged one. The phonons' own mesh wasn't refined. At q = (0, 0, 0.5), q = (0, 1, 0.5) and q = (0.5, 0.5, 0) in the reciprocal axes of the cell that is given, where a distortion would double the primitive cell, the phonons are merely interpolated, so an instability there could be missed.", "The remaining notes are on the crystal's structure and ground state.", "The magnetic order is undecided, since the lowest states are too close to rank with confidence. DFT often gives a metal weak moments that the real one lacks, so this one's may not be real."]}, "run_times": {"this_property": ["r²SCAN single point, 2 runs (11 atoms): 8 s (80 k-points) and 30 s (784 k-points) on 4 vCPUs (Intel Xeon).", "r²SCAN relaxation (11 atoms, 350 k-points, 4 steps): 6 s on 16 vCPUs (AMD EPYC).", "r²SCAN DFPT electron–phonon coupling with its ground state, Boltzmann resistivity and Eliashberg equations (11 atoms, 324 k-points, 12-point q-mesh, 6,144-point fine k- and q-mesh): 63 min on 60 vCPUs (Intel Xeon).", "Together these used 63 vCPU-hours."]}}